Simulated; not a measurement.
{"formula": "Sr3Hf2O7", "space_group": "Ccce", "property": "lattice thermal conductivity", "of": {"temperature_K": 300}, "method": {"name": "harmonic phonons by finite displacements in r²SCAN", "program": "Our DFT code for the forces and phonopy 4.13 for the interpolation, with our own scripts for the force constants and sums", "known_error": "In our tests of r²SCAN, 11 of 136 crystals with a measured structure had an imaginary mode, and in 7 crystals whose lowest mode was at 20i to 73i cm⁻¹, VASP's lay within 9 cm⁻¹ of it."}, "notes": ["Wavevectors q are in the reciprocal axes of the conventional cell. After ≡ comes the shortest equivalent one.", "The values leave out spin–orbit coupling.", "The remaining notes are on the crystal's structure and ground state.", "The gap in r²SCAN is typically 20 to 30% too narrow, by our tests."], "caution": "Some of these results are doubtful; see the notes after them.", "values": {"conductivity_W_per_m_K": null}, "structure": {"origin_choice": 2, "cell": {"a": 5.729, "b": 21.286, "c": 5.728}, "sites": [["Sr", "4a", 0, 0.25, 0.25], ["Sr", "8f", 0, 0.0615, 0.25], ["Hf", "8f", 0, 0.6516, 0.25], ["O", "4b", 0, 0.25, 0.75], ["O", "8f", 0, 0.5537, 0.25], ["O", "16i", 0.1992, 0.1532, 0.0507]], "relaxed_in": "r²SCAN", "starting_structure": "a calculated one from the Materials Project"}, "ground_state": {"method": "r²SCAN", "program": "our DFT code", "energy_above_hull_meV_per_atom": 11, "magnetic_order": "none"}, "notes_on_the_results": {"notes": ["No conductivity was calculated, since the Boltzmann equation needs every phonon to be real.", "There are imaginary modes at 2 of the 6 wavevectors that were calculated. The lowest calculated mode is 77i cm⁻¹ at the zone-boundary point q = (1, 0, 0) ≡ (0, 1, 0). It has 74% of its kinetic energy on O and 26% on Sr. O moves furthest. So the crystal would distort at 0 K, unless zero-point motion prevents it. Heat can make such a structure stable, which harmonic phonons can't show."]}, "run_times": {"this_property": ["Our DFT code, r²SCAN single point (24 atoms, 48 k-points): 32 s on 4 vCPUs (AMD EPYC).", "Our DFT code, r²SCAN single point, 89 runs: from 10 s (24 atoms, 48 k-points) to 46 s (48 atoms, 24 k-points) on 16 vCPUs (AMD EPYC), summing to 40 min.", "Our DFT code, r²SCAN DFPT permittivity and Born charges with their ground state (24 atoms, 32 k-points, further k-points of its own for the field's response): 34 s on 16 vCPUs (AMD EPYC).", "phonopy, phonon spectrum and thermal properties from given force constants (24 atoms): 7 s on 4 vCPUs (AMD EPYC).", "phonopy, phonon density of states from given force constants (24 atoms): 3 s on 4 vCPUs (AMD EPYC).", "Together these used 11 vCPU-hours."]}}